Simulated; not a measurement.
{"formula": "K2Nd(NO3)5·2H2O", "space_group": "Fdd2", "property": "surface energy and band edges", "of": {"face": "(0 1 0)", "termination": "H (out of KOH), with H at 0.10 Å, O at 0.50 Å, KO (out of KOH) at 0.93 Å, N at 1.52 Å, 2 O at 1.83 Å, O at 2.04 Å, O at 2.14 Å, O at 2.27 Å, O at 2.71 Å, N at 2.88 Å, NdNO at 3.09 Å, N at 3.31 Å, O at 3.48 Å, O at 3.91 Å, O at 4.05 Å, O at 4.15 Å, 2 O at 4.36 Å, N at 4.67 Å, KOH at 5.28 Å, H at 5.41 Å, O at 5.69 Å, O at 5.81 Å, H at 6.09 Å, KOH at 6.22 Å and N at 6.83 Å beneath it as cut"}, "method": {"name": "r²SCAN on a slab, with HSE06 for the band edges that are marked so", "program": "our DFT code", "known_error": "In our tests on ten faces, ionisation energies were on average 0.4 eV off in HSE06 and 0.8 in r²SCAN, and up to 1.1 and 1.7 too low (MgO), and seven faces' affinities 0.3 and 0.4 eV off on average, and up to 0.9 and 1.2; the surface energy is untested."}, "notes": ["The band edges are the crystal's own, and leave out the face's states in the gap.", "The cut isn't flat, but goes round some atoms.", "The cut breaks 11.7 K–O (2.78 to 3.34 Å) bonds per nm², besides 5.8 H···O (1.87 to 1.88 Å) hydrogen bonds, for the two new faces together.", "The band edges leave out the 4f levels of Nd, which may really lie in the gap and set the ionisation energy or the affinity.", "The slab is bare and stoichiometric. A learned potential (PET-OMat) chose its cut and starting positions, from which r²SCAN relaxed it, with its middle held. A reconstruction may have been missed.", "The remaining notes are on the crystal's structure and ground state.", "Nd is calculated as trivalent, with its 4f electrons held in the core, so their moment and levels are left out. Its PAW file is pslibrary's, regenerated with an added f projector that was set by agreement with VASP.", "The gap in r²SCAN is usually too narrow, but the 4f levels that are left out, above all Pr's and Tb's, can really lie inside a wide gap, and make the real one narrower still."], "values": {"surface_energy_J_per_m2": 0.26, "ionisation_energy_eV": 6.15, "electron_affinity_eV": 2.03, "ionisation_energy_hse06_eV": 7.13, "electron_affinity_hse06_eV": 1.53, "gap_at_face_eV": 3.95, "filled_surface_states_above_valence_top_eV": 0.17, "tensile_surface_stress_averaged_over_directions_N_per_m": 0.0, "outer_atoms_move_out_from_slab_middle_A": {"H": -0.22}}, "structure": {"cell": {"a": 11.202, "b": 21.241, "c": 12.25}, "sites": [["K", "16b", 0.057, 0.1019, 0], ["Nd", "8a", 0, 0, 0.5156], ["N", "8a", 0, 0, 0.7678], ["N", "16b", 0.0106, 0.24, 0.3253], ["N", "16b", 0.0571, 0.0742, 0.3084], ["H", "16b", 0.0364, 0.3543, 0.9734], ["H", "16b", 0.0651, 0.141, 0.5558], ["O", "8a", 0, 0, 0.8685], ["O", "16b", 0.012, 0.3777, 0.0379], ["O", "16b", 0.0294, 0.2114, 0.7775], ["O", "16b", 0.0437, 0.4549, 0.2141], ["O", "16b", 0.0487, 0.4394, 0.8373], ["O", "16b", 0.0667, 0.2999, 0.8566], ["O", "16b", 0.0772, 0.1019, 0.2222], ["O", "16b", 0.1172, 0.232, 0.3407], ["O", "16b", 0.1101, 0.3085, 0.6219]], "relaxed_in": "r²SCAN", "starting_structure": "a calculated one from the Materials Project", "slab": {"atoms": 116, "thickness_A": 21.2, "surface_cell": {"a": 8.3, "b": 8.3, "gamma": 95.1}}}, "ground_state": {"method": "r²SCAN", "program": "our DFT code", "energy_above_hull_meV_per_atom": 0, "magnetic_order_without_4f_moments": "none"}, "run_times": {"this_property": ["The learned potential PET-OMat, first guess at the structure, which DFT may not use (58 atoms): 28 s on 4 vCPUs (Intel Xeon).", "The learned potential PET-OMat, screening and relaxations of candidate slabs, 5 runs: from 4.3 min (at most 128 atoms, 1 face) to 16 min (at most 200 atoms, 6 faces) on 16 vCPUs (AMD EPYC), summing to 47 min.", "Our DFT code, r²SCAN relaxation in a fixed cell, 4 runs (4 k-points, cell with vacuum): from 28 s (58 atoms, 6 steps) to 3.9 min (290 atoms, 7 steps) on 16 vCPUs (AMD EPYC), summing to 7.4 min.", "Our DFT code, r²SCAN single point, 17 runs: from 15 s (58 atoms, 4 k-points, cell with vacuum) to 9.2 min (174 atoms, 35 k-points, cell with vacuum) on 16 vCPUs (AMD EPYC), summing to 38 min.", "Our DFT code, r²SCAN single point (58 atoms, 16 k-points): 19 s on 4 vCPUs (AMD EPYC).", "Our DFT code, r²SCAN single point with band energies, 2 runs (cell with vacuum): 2.3 min (116 atoms, 9 k-points, bands at 20 k-points) and 6.3 min (290 atoms, 4 k-points, bands at 12 k-points) on 16 vCPUs (AMD EPYC).", "Our DFT code, r²SCAN single point with band energies, 2 runs (58 atoms, bands at 1 k-point): 34 s (9 k-points) and 39 s (12 k-points) on 4 vCPUs (AMD EPYC).", "Our DFT code, HSE06 single point with band energies (58 atoms, 9 k-points, bands at 1 k-point): 3.5 min on 16 vCPUs (AMD EPYC).", "Our DFT code, HSE06 single point (174 atoms, 1 k-point, cell with vacuum): 32 min on 32 vCPUs (AMD EPYC).", "Our DFT code, HSE06 single point (58 atoms, 4 k-points, cell with vacuum): 13 min on 16 vCPUs (AMD EPYC).", "Together these used 48 vCPU-hours.", "These runs were for 5 cuts of its faces together."]}}